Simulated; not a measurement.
{"material": "amorphous Ta₅₃La₂₉Pb₁₈ oxide", "family": "optical oxide films and glasses", "design": {"base": "Ta", "second": "Pb", "second_percent": 18, "third": "La", "third_percent": 29, "fourth": null, "fourth_percent": 0}, "nominal_atomic_percent": {"La": 9.86, "O": 65.99, "Pb": 6.12, "Ta": 18.03}, "method": "One cell of this glass, which learned potentials quenched from the melt and DFT then relaxed. One cell's values scatter about the glass's. Springs kept the hot anions from pairing. So fast a quench leaves more disorder than a real glass has, and the composition may really crystallise or unmix. VASP then calculated the cells in r²SCAN+rVV10 at one k-point, without spin. A cell counts as relaxed if no force is over 0.15 eV/Å. A learned potential proposes how the ions follow a strain or a field, and directions in which it slides are pinned. That can leave one cell's modulus a fifth too high. The moduli are Voigt's averages, an upper bound. Neighbours are counted within 1.32 times the cation's usual distance to its three nearest anions, and their means are over the cations. The mean bond length averages each kind of bond's median. The formation energy is from the elements' crystals and molecules, whose runs had their own cutoff and k-meshes, with no correction. The electrons' responses are plain r²SCAN's. The spectrum is of independent electrons on a finer mesh, with the empty bands raised by HSE06's shift. Tauc's line is fitted where α is 30,000 to 200,000 per cm, and no gap is given where it ends well below the cells' lowest transitions. The index is at 633 nm, from ε∞ in a finite field, with that spectrum's dispersion.", "check_against_measurements": {"summary": "Against measurements on dense films and bulk glasses of oxides and oxynitrides, this method's mean error, and its root-mean-square error in a change, were: density 1% low and 5% (45 cases); Young's modulus 18% low and 21% (29 cases); index 1% high and 3% (34 cases); dielectric constant κ 3% low and 37% (76 cases); Tauc gap 13% low and 23% (31 cases, and 1 with no value). Over amorphous materials of all sorts, they were 1% high and 2% for 50 bond lengths, and 1% high and 13% for 53 coordination numbers. No formation energy or thermal conductivity was compared.", "properties": {"density": {"bar": "met", "least_change_taken_as_resolved": "12%"}, "Young's modulus": {"bar": "missed, with an error in a change of 21% (23% among films), against a bar of 11% and 64% for predicting no change", "least_change_taken_as_resolved": "26%"}, "refractive index": {"bar": "missed, with an error in a change of 4.1% among films, against a bar of 3.5% and 19% for predicting no change", "least_change_taken_as_resolved": "7%"}, "dielectric constant κ": {"bar": "missed, with an error in a change of 37% (45% among films), against a bar of 15% and 90% for predicting no change", "least_change_taken_as_resolved": "57%"}, "Tauc gap": {"bar": "missed, with an error in a change of 23%, against a bar of 9% and 39% for predicting no change", "least_change_taken_as_resolved": "26%"}, "mean bond length": {"bar": "missed, with an error in a change of 2.7% among films, against a bar of 2% and 22% for predicting no change", "least_change_taken_as_resolved": "4%"}, "mean coordination number": {"bar": "missed, with an error in a change of 13% (15% among films), against a bar of 10% and 69% for predicting no change", "least_change_taken_as_resolved": "17%"}}}, "atoms_in_the_cell": {"La": 10, "O": 66, "Pb": 6, "Ta": 18}, "density_g_per_cm3": 7.238, "youngs_modulus_gpa": 60.715, "mean_coordination": 5.912, "mean_bond_length_angstrom": 2.216, "formation_energy_ev_per_atom": -3.082, "bulk_modulus_gpa": 48.07, "shear_modulus_gpa": 23.542, "failures": [], "structure_from_the_learned_potential": {"cubic_cell_side_angstrom": 11.702, "positions_angstrom": {"La": [[5.866, 9.393, 10.867], [10.68, 0.11, 1.114], [3.675, 5.47, 1.791], [11.165, 0.794, 8.446], [11.158, 7.718, 6.383], [9.214, 6.431, 0.008], [6.625, 3.258, 2.738], [0.32, 8.169, 1.653], [5.8, 3.641, 6.937], [11.038, 4.428, 2.844]], "O": [[8.856, 0.314, 8.257], [10.517, 10.09, 5.179], [10.215, 10.779, 10.25], [8.636, 2.319, 10.422], [2.544, 8.475, 2.736], [6.882, 4.457, 10.745], [4.134, 10.74, 3.425], [4.12, 8.262, 0.428], [6.809, 0.449, 10.345], [1.91, 8.84, 10.505], [3.999, 10.768, 10.056], [2.011, 6.55, 0.505], [3.15, 10.653, 1.022], [6.073, 2.347, 0.658], [2.737, 3.58, 0.783], [11.265, 8.976, 8.328], [10.257, 4.271, 5.619], [9.524, 5.058, 9.583], [10.662, 6.347, 1.824], [4.367, 5.662, 11.188], [10.022, 9.537, 1.833], [3.12, 11.198, 7.084], [8.103, 10.233, 0.023], [1.695, 1.774, 8.329], [0.555, 10.391, 0.255], [10.94, 7.979, 11.085], [1.625, 4.457, 3.383], [1.751, 7.29, 6.367], [5.051, 7.781, 2.996], [6.118, 5.73, 8.213], [3.741, 4.833, 6.445], [4.281, 3.549, 3.74], [0.291, 2.4, 1.61], [5.645, 2.623, 9.129], [3.231, 6.173, 4.227], [7.883, 7.626, 1.63], [7.129, 7.235, 10.661], [2.371, 6.382, 9.176], [11.193, 1.712, 10.863], [0.47, 0.52, 6.326], [5.549, 10.987, 5.881], [1.584, 9.696, 5.078], [2.19, 1.098, 11.321], [2.552, 0.415, 4.823], [9.107, 6.533, 7.128], [1.854, 2.969, 5.713], [8.891, 3.45, 3.395], [8.267, 3.675, 7.077], [7.05, 6.338, 4.855], [1.087, 10.994, 9.482], [4.193, 1.929, 6.81], [7.424, 9.716, 9.011], [4.698, 7.635, 9.676], [7.574, 8.925, 3.711], [9.858, 4.124, 0.458], [8.383, 11.428, 2.722], [6.935, 2.693, 5.024], [6.006, 9.841, 1.548], [0.43, 7.419, 4.076], [6.252, 5.463, 2.281], [0.421, 11.614, 3.053], [10.716, 3.161, 8.452], [3.885, 8.693, 5.375], [11.533, 5.651, 7.531], [0.516, 4.056, 10.644], [9.587, 1.313, 5.326]], "Pb": [[8.234, 11.054, 5.052], [1.509, 4.364, 8.366], [3.779, 7.031, 7.37], [2.718, 0.826, 2.607], [7.154, 7.464, 6.811], [5.169, 0.193, 8.152]], "Ta": [[4.218, 9.346, 2.047], [2.913, 4.253, 4.758], [9.845, 4.798, 7.601], [8.844, 2.968, 5.263], [2.223, 7.749, 4.565], [0.349, 11.055, 4.851], [2.979, 7.211, 10.729], [6.778, 7.134, 3.172], [10.231, 3.415, 10.48], [8.316, 11.105, 9.757], [11.613, 9.407, 10.076], [1.291, 2.721, 0.081], [2.395, 1.364, 6.676], [5.93, 5.98, 10.09], [6.731, 2.459, 10.641], [3.854, 10.575, 5.37], [8.139, 9.724, 1.924], [2.365, 10.945, 10.92]]}}, "structure_relaxed_by_dft": {"cubic_cell_side_angstrom": 11.68, "positions_angstrom": {"La": [[5.839, 9.374, 10.838], [10.634, 0.124, 1.103], [3.637, 5.538, 1.836], [11.136, 0.812, 8.469], [11.125, 7.731, 6.381], [9.208, 6.465, 11.673], [6.556, 3.186, 2.744], [0.324, 8.192, 1.661], [5.801, 3.629, 6.909], [11.011, 4.44, 2.817]], "O": [[8.84, 0.225, 8.188], [10.487, 10.042, 5.196], [10.208, 10.778, 10.246], [8.647, 2.302, 10.404], [2.555, 8.418, 2.727], [6.846, 4.406, 10.735], [4.098, 10.736, 3.389], [4.114, 8.204, 0.445], [6.834, 0.394, 10.307], [1.933, 8.849, 10.468], [4.021, 10.78, 9.995], [1.96, 6.565, 0.505], [3.171, 10.609, 0.978], [6.096, 2.25, 0.661], [2.732, 3.615, 0.819], [11.219, 8.992, 8.313], [10.222, 4.269, 5.573], [9.506, 5.074, 9.549], [10.649, 6.369, 1.82], [4.322, 5.638, 11.166], [10.004, 9.521, 1.821], [3.136, 11.184, 7.073], [8.085, 10.128, 11.671], [1.712, 1.792, 8.353], [0.574, 10.413, 0.244], [10.941, 7.984, 11.065], [1.619, 4.477, 3.387], [1.737, 7.307, 6.384], [5.043, 7.757, 3.009], [6.1, 5.703, 8.209], [3.724, 4.82, 6.465], [4.271, 3.51, 3.765], [0.303, 2.404, 1.619], [5.676, 2.547, 9.081], [3.219, 6.162, 4.272], [7.886, 7.579, 1.667], [7.096, 7.204, 10.694], [2.356, 6.377, 9.144], [11.195, 1.743, 10.856], [0.49, 0.489, 6.377], [5.557, 10.998, 5.797], [1.572, 9.713, 5.03], [2.245, 1.135, 11.272], [2.531, 0.447, 4.813], [9.08, 6.545, 7.128], [1.815, 2.97, 5.733], [8.851, 3.42, 3.36], [8.269, 3.644, 7.04], [7.041, 6.321, 4.892], [1.095, 11.0, 9.444], [4.192, 1.942, 6.794], [7.397, 9.607, 8.965], [4.689, 7.616, 9.657], [7.551, 8.919, 3.717], [9.816, 4.157, 0.461], [8.355, 11.418, 2.669], [6.943, 2.61, 5.019], [6.008, 9.802, 1.548], [0.414, 7.431, 4.084], [6.206, 5.427, 2.317], [0.368, 11.618, 3.051], [10.699, 3.171, 8.442], [3.867, 8.7, 5.367], [11.509, 5.626, 7.452], [0.507, 4.087, 10.65], [9.654, 1.275, 5.256]], "Pb": [[8.184, 11.027, 5.029], [1.504, 4.359, 8.323], [3.786, 7.033, 7.364], [2.668, 0.859, 2.588], [7.114, 7.5, 6.843], [5.228, 0.203, 8.111]], "Ta": [[4.212, 9.317, 2.048], [2.895, 4.234, 4.776], [9.809, 4.803, 7.569], [8.859, 2.921, 5.222], [2.208, 7.749, 4.579], [0.31, 11.062, 4.856], [2.963, 7.19, 10.712], [6.766, 7.089, 3.198], [10.224, 3.447, 10.463], [8.312, 11.0, 9.707], [11.628, 9.411, 10.057], [1.308, 2.737, 0.085], [2.388, 1.359, 6.694], [5.905, 5.949, 10.093], [6.747, 2.416, 10.617], [3.841, 10.582, 5.341], [8.109, 9.684, 1.919], [2.393, 10.961, 10.875]]}}, "run_times": ["melt and quench on the learned potential PET-MAD-S 1.6 (with VASP's single points, to correct its pressure), 6 runs (100 atoms): 7,825 to 8,417 s each on 4 vCPUs (AMD EPYC).", "r²SCAN+rVV10 relaxation in VASP, 6 runs (100 atoms): 715 to 7,892 s each on 16 vCPUs (AMD EPYC, Intel Xeon).", "r²SCAN response to a field in VASP, 4 runs (100 atoms): 3,081 to 5,934 s each on 16 vCPUs (AMD EPYC, Intel Xeon).", "r²SCAN response to a field in VASP (again, by damped steps, as the Born charges had missed their sum rule), 2 runs (100 atoms): 2,311 to 3,786 s each on 16 vCPUs (AMD EPYC, Intel Xeon).", "r²SCAN+rVV10 force constants in VASP, 4 runs (100 atoms): 893 to 1,730 s each on 16 vCPUs (AMD EPYC, Intel Xeon).", "r²SCAN+rVV10 elastic constants in VASP, 6 runs (100 atoms): 1,178 to 6,202 s each on 16 vCPUs (AMD EPYC, Intel Xeon).", "HSE06 levels in VASP, 4 runs (100 atoms): 517 to 595 s each on 16 vCPUs (AMD EPYC).", "r²SCAN optical spectrum in VASP, 4 runs (100 atoms): 801 to 1,783 s each on 16 vCPUs (AMD EPYC, Intel Xeon).", "r²SCAN response to a field in VASP (again, by damped steps, as the Born charges had missed their sum rule), with no result: 6,379 s on 16 vCPUs (AMD EPYC)."]}